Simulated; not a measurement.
{"formula": "Ba2AuGa3Al4", "space_group": "P-4m2", "property": "plasma frequency and Fermi velocity", "method": {"name": "r²SCAN", "program": "The DFT code and BoltzTraP2 26.3.1", "known_error": "In our tests on 28 metals, its plasma frequencies missed the measured ones by 13% in the median and were mostly too high, most of all in the magnets Fe and FeSn, at 1.7 and 2.6 times the measured."}, "notes": ["BoltzTraP2 interpolated the bands from 3927 irreducible k-points. The sums over the Fermi surface are at 300 K, without spin–orbit coupling. The plasma frequency is Drude's, unscreened. All electrons are taken to have one mean free path λ, which isn't calculated. Correlations that make electrons heavier are left out."], "structure": {"cell": {"a": 4.532, "c": 11.036}, "sites": [["Ba", "2g", 0, 0.5, 0.2497], ["Au", "1a", 0, 0, 0], ["Ga", "1b", 0.5, 0.5, 0], ["Ga", "2g", 0, 0.5, 0.6325], ["Al", "1c", 0.5, 0.5, 0.5], ["Al", "1d", 0, 0, 0.5], ["Al", "2g", 0, 0.5, 0.878]], "relaxed_in": "r²SCAN", "starting_structure": "a calculated one from the Alexandria database"}, "values": {"plasma_frequency_eV": 3.9, "rms_fermi_velocity_1e5_m_per_s": 6.1, "resistivity_times_mean_free_path_1e-16_ohm_m2": 21.6, "lowest_plasma_frequency_eV": 2.34, "highest_plasma_frequency_eV": 4.48, "resistivity_times_mean_free_path_along_best_axis_1e-16_ohm_m2": 17.0, "resistivity_times_mean_free_path_along_worst_axis_1e-16_ohm_m2": 47.9}, "ground_state": {"method": "r²SCAN", "program": "dft", "energy_above_hull_meV_per_atom": 31, "magnetic_order": "none"}, "notes_on_the_results": {"notes": ["The plasma frequency is 4.48 eV in the ab plane and 2.34 along c, with a root mean square of 3.90. On their own k-mesh, these sums have 0.35 states per eV and atom at the Fermi level.", "The resistivity times λ is 17.0 × 10⁻¹⁶ Ω m² in the ab plane and 47.9 along c, with a harmonic mean of 21.6."]}, "run_times": {"this_property": ["r²SCAN single point with band energies (10 atoms, 196 k-points, bands at 42 k-points): 21 s on 4 vCPUs (AMD EPYC).", "r²SCAN single point with band energies, 11 runs (10 atoms, 196 k-points): from 12 s (bands at 320 k-points) to 58 s (bands at 1,964 k-points) on 16 vCPUs, summing to 4.6 min.", "BoltzTraP2, band interpolation and Boltzmann transport, 5 runs (10 atoms): from 5 s (4 bands, 42 irreducible k-points) to 24 s (5 bands, 1,507 irreducible k-points) on 4 vCPUs (AMD EPYC), summing to 48 s.", "BoltzTraP2, band interpolation and Boltzmann transport (10 atoms, 5 bands, 3,927 irreducible k-points): 75 s on 32 vCPUs (Intel Xeon).", "Together these used 2.0 vCPU-hours."]}}